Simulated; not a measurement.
{"material": "amorphous Ga₀.₇Hf₀.₃O₁.₂N₀.₃ on GaN", "family": "amorphous insulators on GaN and silicon carbide", "design": {"channel": "GaN", "host": "Ga", "guest": "Hf", "share": 0.3, "nitrogen": 0.2}, "what": "one periodic stack of amorphous Ga₀.₇Hf₀.₃O₁.₂N₀.₃ and GaN(0001), with two interfaces", "formula": "Ga155Hf15H18N137O66", "method": "Quenched from the melt with the learned potential PET-MAD, and partly relaxed in r²SCAN with the channel's inner planes held. The barriers use this stack's line-up, HSE06 edges for the channel, and dielectric-dependent PBE0 edges for the vibrating glass. The channel is two mirrored halves, whose backs are capped with hydrogen and face each other across a gap.", "check_against_measurements": {"summary": "Barriers for holes were compared with 18 photoemission values from three groups, mostly of simple oxides on GaN. A change of insulator within one group's values was 0.63 eV off, against 1.03 eV for predicting no change, but among the metal oxides alone it was hardly better than predicting no change. Barriers for electrons failed the same check (1.6 eV off, no better than no change), and oxynitrides, the interface's own dipole and the other properties are unchecked.", "properties": {"barrier for holes": {"bar": "missed, with an error in a change of 0.63 eV, where 0.5 was allowed and predicting no change gives 1.03", "least_change_taken_as_resolved": "0.65 eV"}}, "failed": {"barrier for electrons": "an error in a change of 1.63 eV, against a bar of 0.50 and 1.60 for predicting no change"}}, "known_limit": "Against 12 measured cases on GaN and SiC, ten of this method's conduction edges were within about 0.8 eV, as often high as low. MgO's was about 3 eV too low, and that of an oxide of Al and Ti 1.5 eV too high. So a change in the barrier for electrons between insulators was no better than predicting none.", "caveats": ["By our own rule, a cell is partly crystallised if its cations' strongest Bragg peak is over half a perfect crystal's. Glassy ones have 0.15 to 0.4 of it, and some lie between.", "The hybrid's gaps of these glasses can miss those of real films by about 2 eV either way. Silica's is 9.9 eV against a measured 8.9 (Afanas'ev and Stesmans, 2000), and MgO's barriers on GaN are 2.3 eV for holes and 0.1 for electrons, against a measured 1.2 and 2.8 (Supardan and colleagues, 2019)."], "against_photoemission": "This very pair wasn't compared. In the check's Ga₂O₃ on GaN, the insulator's conduction edge over the channel's valence edge is 0.38 eV below one group's measured value, and the barrier for holes is within 0.1 eV of one group's measured value. Nitrogen moves the valence edge, and this design may miss by another amount.", "quench_ps": 13.8, "partly_crystallised": false, "strongest_bragg_peak_of_the_cations": 0.245, "barriers_ev": {"electrons": 0.456, "holes": 0.7}, "r2scan_gap_at_one_k_point_ev": 1.925, "largest_force_left_ev_angstrom": 0.057, "structure_from_learned_potential": {"lattice_angstrom": [[9.567, 5.524, 0.0], [-9.567, 5.524, 0.0], [0.0, 0.0, 46.975]], "sites_fractional": [["Ga", 0.005, 0.4995, 0.5964], ["Ga", 0.1753, 0.8338, 0.5969], ["Ga", 0.0079, 0.9999, 0.5991], ["Ga", 0.1699, 0.33, 0.5979], ["Ga", 0.3358, 0.6627, 0.5966], ["Ga", 0.3411, 0.1714, 0.5967], ["Ga", 0.5032, 0.5025, 0.596], ["Ga", 0.6693, 0.8324, 0.5987], ["Ga", 0.5088, 0.0032, 0.5975], ["Ga", 0.6708, 0.3361, 0.595], ["Ga", 0.842, 0.6712, 0.5969], ["Ga", 0.8351, 0.1672, 0.5981], ["N", 0.1707, 0.6656, 0.583], ["N", 0.3412, 0.0028, 0.5839], ["N", 0.171, 0.1656, 0.5837], ["N", 0.3358, 0.498, 0.5828], ["N", 0.504, 0.8325, 0.5838], ["N", 0.505, 0.3372, 0.5829], ["N", 0.6731, 0.6694, 0.5841], ["N", 0.8376, 0.0, 0.586], ["N", 0.6708, 0.1688, 0.5831], ["N", 0.839, 0.503, 0.5833], ["N", 0.0084, 0.8354, 0.5832], ["N", 0.0011, 0.3306, 0.5837], ["Ga", 0.1672, 0.6665, 0.5417], ["Ga", 0.3342, 0.0, 0.5422], ["Ga", 0.1668, 0.1663, 0.5424], ["Ga", 0.3332, 0.4995, 0.5418], ["Ga", 0.5006, 0.8331, 0.5423], ["Ga", 0.5001, 0.3335, 0.5415], ["Ga", 0.6678, 0.6676, 0.5422], ["Ga", 0.8342, 1.0, 0.5431], ["Ga", 0.6671, 0.1664, 0.5418], ["Ga", 0.8346, 0.501, 0.5418], ["Ga", 0.0014, 0.8342, 0.5421], ["Ga", 0.0001, 0.3326, 0.5422], ["N", 0.0, 0.5, 0.5284], ["N", 0.1667, 0.8333, 0.5284], ["N", 0.0, 0.0, 0.5284], ["N", 0.1667, 0.3333, 0.5284], ["N", 0.3333, 0.6667, 0.5284], ["N", 0.3333, 0.1667, 0.5284], ["N", 0.5, 0.5, 0.5284], ["N", 0.6667, 0.8333, 0.5284], ["N", 0.5, 0.0, 0.5284], ["N", 0.6667, 0.3333, 0.5284], ["N", 0.8333, 0.6667, 0.5284], ["N", 0.8333, 0.1667, 0.5284], ["Ga", 0.0, 0.5, 0.4867], ["Ga", 0.1667, 0.8333, 0.4867], ["Ga", 0.0, 0.0, 0.4867], ["Ga", 0.1667, 0.3333, 0.4867], ["Ga", 0.3333, 0.6667, 0.4867], ["Ga", 0.3333, 0.1667, 0.4867], ["Ga", 0.5, 0.5, 0.4867], ["Ga", 0.6667, 0.8333, 0.4867], ["Ga", 0.5, 0.0, 0.4867], ["Ga", 0.6667, 0.3333, 0.4867], ["Ga", 0.8333, 0.6667, 0.4867], ["Ga", 0.8333, 0.1667, 0.4867], ["N", 0.1667, 0.6667, 0.4731], ["N", 0.3333, 1.0, 0.4731], ["N", 0.1667, 0.1667, 0.4731], ["N", 0.3333, 0.5, 0.4731], ["N", 0.5, 0.8333, 0.4731], ["N", 0.5, 0.3333, 0.4731], ["N", 0.6667, 0.6667, 0.4731], ["N", 0.8333, 1.0, 0.4731], ["N", 0.6667, 0.1667, 0.4731], ["N", 0.8333, 0.5, 0.4731], ["N", 0.0, 0.8333, 0.4731], ["N", 1.0, 0.3333, 0.4731], ["Ga", 0.1667, 0.6667, 0.4314], ["Ga", 0.3333, 1.0, 0.4314], ["Ga", 0.1667, 0.1667, 0.4314], ["Ga", 0.3333, 0.5, 0.4314], ["Ga", 0.5, 0.8333, 0.4314], ["Ga", 0.5, 0.3333, 0.4314], ["Ga", 0.6667, 0.6667, 0.4314], ["Ga", 0.8333, 1.0, 0.4314], ["Ga", 0.6667, 0.1667, 0.4314], ["Ga", 0.8333, 0.5, 0.4314], ["Ga", 0.0, 0.8333, 0.4314], ["Ga", 1.0, 0.3333, 0.4314], ["N", 0.0, 0.5, 0.4178], ["N", 0.1667, 0.8333, 0.4178], ["N", 0.0, 0.0, 0.4178], ["N", 0.1667, 0.3333, 0.4178], ["N", 0.3333, 0.6667, 0.4178], ["N", 0.3333, 0.1667, 0.4178], ["N", 0.5, 0.5, 0.4178], ["N", 0.6667, 0.8333, 0.4178], ["N", 0.5, 0.0, 0.4178], ["N", 0.6667, 0.3333, 0.4178], ["N", 0.8333, 0.6667, 0.4178], ["N", 0.8333, 0.1667, 0.4178], ["Ga", 0.0, 0.5, 0.3761], ["Ga", 0.1667, 0.8333, 0.3761], ["Ga", 0.0, 0.0, 0.3761], ["Ga", 0.1667, 0.3333, 0.3761], ["Ga", 0.3333, 0.6667, 0.3761], ["Ga", 0.3333, 0.1667, 0.3761], ["Ga", 0.5, 0.5, 0.3761], ["Ga", 0.6667, 0.8333, 0.3761], ["Ga", 0.5, 0.0, 0.3761], ["Ga", 0.6667, 0.3333, 0.3761], ["Ga", 0.8333, 0.6667, 0.3761], ["Ga", 0.8333, 0.1667, 0.3761], ["N", 0.1667, 0.6667, 0.3625], ["N", 0.3333, 1.0, 0.3625], ["N", 0.1667, 0.1667, 0.3625], ["N", 0.3333, 0.5, 0.3625], ["N", 0.5, 0.8333, 0.3625], ["N", 0.5, 0.3333, 0.3625], ["N", 0.6667, 0.6667, 0.3625], ["N", 0.8333, 1.0, 0.3625], ["N", 0.6667, 0.1667, 0.3625], ["N", 0.8333, 0.5, 0.3625], ["N", 0.0, 0.8333, 0.3625], ["N", 1.0, 0.3333, 0.3625], ["H", 0.3333, 1.0, 0.3408], ["H", 0.1667, 0.1667, 0.3408], ["H", 0.3333, 0.5, 0.3408], ["H", 0.5, 0.8333, 0.3408], ["H", 0.6667, 0.6667, 0.3408], ["H", 0.6667, 0.1667, 0.3408], ["H", 0.8333, 0.5, 0.3408], ["H", 0.0, 0.8333, 0.3408], ["H", 1.0, 0.3333, 0.3408], ["Ga", 0.9992, 0.4941, 0.0018], ["Ga", 0.1627, 0.8278, 0.0001], ["Ga", 0.9988, 0.9968, 0.0007], ["Ga", 0.1583, 0.3258, 0.9992], ["Ga", 0.3373, 0.6644, 0.9967], ["Ga", 0.3296, 0.1664, 0.9994], ["Ga", 0.5013, 0.4983, 0.0001], ["Ga", 0.6671, 0.8339, 0.0033], ["Ga", 0.4912, 0.9953, 0.9972], ["Ga", 0.6622, 0.3293, 0.0006], ["Ga", 0.8336, 0.6643, 0.0007], ["Ga", 0.8298, 0.1639, 0.001], ["N", 0.1697, 0.6637, 0.0131], ["N", 0.3286, 0.9982, 0.0123], ["N", 0.1645, 0.1638, 0.0138], ["N", 0.3297, 0.4954, 0.012], ["N", 0.4963, 0.8326, 0.0126], ["N", 0.4966, 0.33, 0.014], ["N", 0.6669, 0.665, 0.0147], ["N", 0.8346, 0.9996, 0.015], ["N", 0.6583, 0.1602, 0.0134], ["N", 0.831, 0.4958, 0.0133], ["N", 0.9991, 0.8306, 0.0141], ["N", 0.9967, 0.3283, 0.0151], ["Ga", 0.1682, 0.6668, 0.0548], ["Ga", 0.3333, 0.0001, 0.0545], ["Ga", 0.1668, 0.1668, 0.0552], ["Ga", 0.3324, 0.4998, 0.0543], ["Ga", 0.4987, 0.8333, 0.0548], ["Ga", 0.4993, 0.3329, 0.0553], ["Ga", 0.6667, 0.666, 0.0558], ["Ga", 0.8344, 0.0008, 0.0559], ["Ga", 0.6651, 0.1652, 0.0549], ["Ga", 0.833, 0.4993, 0.0553], ["Ga", 0.0001, 0.8333, 0.0554], ["Ga", 0.0, 0.3327, 0.0558], ["N", 0.0, 0.5, 0.0689], ["N", 0.1667, 0.8333, 0.0689], ["N", 0.0, 0.0, 0.0689], ["N", 0.1667, 0.3333, 0.0689], ["N", 0.3333, 0.6667, 0.0689], ["N", 0.3333, 0.1667, 0.0689], ["N", 0.5, 0.5, 0.0689], ["N", 0.6667, 0.8333, 0.0689], ["N", 0.5, 0.0, 0.0689], ["N", 0.6667, 0.3333, 0.0689], ["N", 0.8333, 0.6667, 0.0689], ["N", 0.8333, 0.1667, 0.0689], ["Ga", 0.0, 0.5, 0.1106], ["Ga", 0.1667, 0.8333, 0.1106], ["Ga", 0.0, 0.0, 0.1106], ["Ga", 0.1667, 0.3333, 0.1106], ["Ga", 0.3333, 0.6667, 0.1106], ["Ga", 0.3333, 0.1667, 0.1106], ["Ga", 0.5, 0.5, 0.1106], ["Ga", 0.6667, 0.8333, 0.1106], ["Ga", 0.5, 0.0, 0.1106], ["Ga", 0.6667, 0.3333, 0.1106], ["Ga", 0.8333, 0.6667, 0.1106], ["Ga", 0.8333, 0.1667, 0.1106], ["N", 0.1667, 0.6667, 0.1242], ["N", 0.3333, 1.0, 0.1242], ["N", 0.1667, 0.1667, 0.1242], ["N", 0.3333, 0.5, 0.1242], ["N", 0.5, 0.8333, 0.1242], ["N", 0.5, 0.3333, 0.1242], ["N", 0.6667, 0.6667, 0.1242], ["N", 0.8333, 1.0, 0.1242], ["N", 0.6667, 0.1667, 0.1242], ["N", 0.8333, 0.5, 0.1242], ["N", 0.0, 0.8333, 0.1242], ["N", 1.0, 0.3333, 0.1242], ["Ga", 0.1667, 0.6667, 0.1659], ["Ga", 0.3333, 1.0, 0.1659], ["Ga", 0.1667, 0.1667, 0.1659], ["Ga", 0.3333, 0.5, 0.1659], ["Ga", 0.5, 0.8333, 0.1659], ["Ga", 0.5, 0.3333, 0.1659], ["Ga", 0.6667, 0.6667, 0.1659], ["Ga", 0.8333, 1.0, 0.1659], ["Ga", 0.6667, 0.1667, 0.1659], ["Ga", 0.8333, 0.5, 0.1659], ["Ga", 0.0, 0.8333, 0.1659], ["Ga", 1.0, 0.3333, 0.1659], ["N", 0.0, 0.5, 0.1795], ["N", 0.1667, 0.8333, 0.1795], ["N", 0.0, 0.0, 0.1795], ["N", 0.1667, 0.3333, 0.1795], ["N", 0.3333, 0.6667, 0.1795], ["N", 0.3333, 0.1667, 0.1795], ["N", 0.5, 0.5, 0.1795], ["N", 0.6667, 0.8333, 0.1795], ["N", 0.5, 0.0, 0.1795], ["N", 0.6667, 0.3333, 0.1795], ["N", 0.8333, 0.6667, 0.1795], ["N", 0.8333, 0.1667, 0.1795], ["Ga", 0.0, 0.5, 0.2212], ["Ga", 0.1667, 0.8333, 0.2212], ["Ga", 0.0, 0.0, 0.2212], ["Ga", 0.1667, 0.3333, 0.2212], ["Ga", 0.3333, 0.6667, 0.2212], ["Ga", 0.3333, 0.1667, 0.2212], ["Ga", 0.5, 0.5, 0.2212], ["Ga", 0.6667, 0.8333, 0.2212], ["Ga", 0.5, 0.0, 0.2212], ["Ga", 0.6667, 0.3333, 0.2212], ["Ga", 0.8333, 0.6667, 0.2212], ["Ga", 0.8333, 0.1667, 0.2212], ["N", 0.1667, 0.6667, 0.2348], ["N", 0.3333, 1.0, 0.2348], ["N", 0.1667, 0.1667, 0.2348], ["N", 0.3333, 0.5, 0.2348], ["N", 0.5, 0.8333, 0.2348], ["N", 0.5, 0.3333, 0.2348], ["N", 0.6667, 0.6667, 0.2348], ["N", 0.8333, 1.0, 0.2348], ["N", 0.6667, 0.1667, 0.2348], ["N", 0.8333, 0.5, 0.2348], ["N", 0.0, 0.8333, 0.2348], ["N", 1.0, 0.3333, 0.2348], ["H", 0.3333, 1.0, 0.2565], ["H", 0.1667, 0.1667, 0.2565], ["H", 0.3333, 0.5, 0.2565], ["H", 0.5, 0.8333, 0.2565], ["H", 0.6667, 0.6667, 0.2565], ["H", 0.6667, 0.1667, 0.2565], ["H", 0.8333, 0.5, 0.2565], ["H", 0.0, 0.8333, 0.2565], ["H", 1.0, 0.3333, 0.2565], ["O", 0.0659, 0.6537, 0.9167], ["Hf", 0.7032, 0.6824, 0.8847], ["O", 0.7606, 0.6791, 0.7231], ["O", 0.6816, 0.8413, 0.9639], ["O", 0.5101, 0.5099, 0.6359], ["O", 0.9953, 0.9925, 0.9607], ["O", 0.3118, 0.3604, 0.9211], ["O", 0.837, 0.6742, 0.9612], ["Hf", 0.9437, 0.0392, 0.7127], ["O", 0.4673, 0.5787, 0.6898], ["O", 0.0193, 0.4819, 0.963], ["N", 0.0047, 0.497, 0.6381], ["Ga", 0.3602, 0.8338, 0.6504], ["N", 0.311, 0.8636, 0.7263], ["Hf", 0.8385, 0.7608, 0.6741], ["O", 0.0873, 0.9098, 0.8493], ["O", 0.6358, 0.0515, 0.7105], ["Ga", 0.4157, 0.5004, 0.8436], ["O", 0.6617, 0.9888, 0.9164], ["Hf", 0.7723, 0.2482, 0.8339], ["Ga", 0.5012, 0.3549, 0.751], ["Hf", 0.6884, 0.9994, 0.6677], ["O", 0.5281, 0.3958, 0.7896], ["Hf", 0.2812, 0.9423, 0.7628], ["N", 0.3301, 0.8019, 0.8354], ["Hf", 0.4922, 0.3325, 0.936], ["N", 0.343, 0.6667, 0.9539], ["Ga", 0.9757, 0.3165, 0.9417], ["Ga", 0.0257, 0.6695, 0.6516], ["Ga", 0.5688, 0.64, 0.723], ["O", 0.882, 0.1494, 0.688], ["Ga", 0.3447, 0.9799, 0.9234], ["Ga", 0.7106, 0.864, 0.7715], ["O", 0.166, 0.4596, 0.6911], ["O", 0.903, 0.2071, 0.8554], ["Ga", 0.9937, 0.3228, 0.7061], ["O", 0.6612, 0.8191, 0.6395], ["O", 0.8687, 0.3608, 0.8007], ["O", 0.1213, 0.7935, 0.7937], ["O", 0.6358, 0.0542, 0.8598], ["O", 0.524, 0.9856, 0.6367], ["Ga", 0.1679, 0.4842, 0.6508], ["O", 0.6989, 0.5343, 0.6794], ["N", 0.1683, 0.973, 0.9162], ["O", 0.2563, 0.999, 0.6852], ["O", 0.1082, 0.2384, 0.7199], ["N", 0.9835, 0.6849, 0.6905], ["Ga", 0.4778, 0.8723, 0.7189], ["O", 0.6156, 0.585, 0.8452], ["O", 0.7589, 0.3728, 0.8639], ["Ga", 0.1455, 0.8359, 0.7074], ["N", 0.5271, 0.5119, 0.9603], ["O", 0.3198, 0.1855, 0.9593], ["Ga", 0.6141, 0.5905, 0.8051], ["Ga", 0.8285, 0.9973, 0.9456], ["O", 0.7628, 0.8658, 0.8663], ["O", 0.8597, 0.6384, 0.8951], ["Hf", 0.9344, 0.4948, 0.8902], ["O", 0.1669, 0.334, 0.6362], ["O", 0.0797, 0.413, 0.9088], ["O", 0.4826, 0.8342, 0.68], ["Ga", 0.4928, 0.6595, 0.6543], ["O", 0.5563, 0.2219, 0.6866], ["Ga", 0.9446, 0.4361, 0.7672], ["O", 0.1001, 0.8988, 0.7435], ["Ga", 0.4476, 0.9548, 0.8662], ["N", 0.2988, 0.5218, 0.8668], ["O", 0.1198, 0.2877, 0.9605], ["O", 0.8006, 0.1694, 0.6378], ["O", 0.3946, 0.158, 0.7444], ["O", 0.4704, 0.9953, 0.9564], ["O", 0.3565, 0.1799, 0.6364], ["Ga", 0.8189, 0.5294, 0.7098], ["O", 0.8746, 0.946, 0.7502], ["O", 0.3133, 0.065, 0.8001], ["Hf", 0.9865, 0.7797, 0.9293], ["Ga", 0.2547, 0.6659, 0.8682], ["Hf", 0.6586, 0.1624, 0.9364], ["Ga", 0.4387, 0.2394, 0.8131], ["Ga", 0.2045, 0.6864, 0.7995], ["O", 0.5768, 0.4373, 0.898], ["N", 0.3643, 0.8347, 0.8982], ["O", 0.1593, 0.5257, 0.7781], ["O", 0.0274, 0.9894, 0.6378], ["O", 0.6533, 0.9399, 0.7987], ["N", 0.4421, 0.6074, 0.8059], ["Hf", 0.1444, 0.1498, 0.9326], ["Ga", 0.4787, 0.8109, 0.8091], ["O", 0.8256, 0.8215, 0.9196], ["O", 0.6666, 0.379, 0.7333], ["O", 0.6753, 0.3469, 0.6349], ["N", 0.8193, 0.1566, 0.9613], ["O", 0.8752, 0.6916, 0.6362], ["Hf", 0.5322, 0.3672, 0.6606], ["Ga", 0.1944, 0.3657, 0.8883], ["O", 0.3714, 0.2999, 0.691], ["O", 0.4045, 0.3207, 0.8448], ["O", 0.577, 0.2192, 0.8289], ["O", 0.8428, 0.3725, 0.6903], ["Ga", 0.1647, 0.644, 0.9468], ["N", 0.5472, 0.6726, 0.913], ["Ga", 0.8294, 0.3436, 0.6504], ["O", 0.3664, 0.8214, 0.7796], ["Ga", 0.3858, 0.1469, 0.7048], ["O", 0.8197, 0.3143, 0.9155], ["O", 0.9445, 0.1077, 0.9154], ["O", 0.9239, 0.5808, 0.7506], ["Ga", 0.6943, 0.2391, 0.7149], ["O", 0.8885, 0.3057, 0.7385], ["O", 0.068, 0.5761, 0.8591], ["Ga", 0.3346, 0.5272, 0.773], ["Ga", 0.1964, 0.015, 0.6494], ["Hf", 0.801, 0.0445, 0.8809], ["O", 0.1625, 0.1827, 0.8865], ["Hf", 0.5435, 0.2803, 0.8715], ["Ga", 0.6794, 0.6876, 0.9464], ["O", 0.6323, 0.307, 0.961], ["N", 0.7527, 0.7237, 0.7841], ["O", 0.7563, 0.8826, 0.6894], ["O", 0.0033, 0.9265, 0.6928], ["Ga", 0.2869, 0.3932, 0.7069], ["Ga", 0.3952, 0.5387, 0.9375], ["Ga", 0.1824, 0.0295, 0.8773], ["Hf", 0.901, 0.7516, 0.7565], ["N", 0.1933, 0.8369, 0.6385], ["Ga", 0.4934, 0.8082, 0.9214], ["O", 0.3624, 0.0659, 0.8613], ["N", 0.3318, 0.6542, 0.6378], ["Ga", 0.2196, 0.9151, 0.8269], ["N", 0.4976, 0.1689, 0.9106], ["O", 0.1433, 0.7955, 0.9612], ["O", 0.563, 0.7875, 0.741], ["N", 0.4083, 0.4677, 0.7421]]}, "structure_after_r2scan": {"lattice_angstrom": [[9.567, 5.524, 0.0], [-9.567, 5.524, 0.0], [0.0, 0.0, 46.975]], "sites_fractional": [["Ga", 0.0036, 0.5012, 0.5968], ["Ga", 0.1737, 0.8355, 0.5975], ["Ga", 0.0063, 0.0019, 0.5988], ["Ga", 0.1689, 0.3316, 0.5981], ["Ga", 0.3346, 0.6643, 0.5966], ["Ga", 0.3404, 0.1725, 0.5966], ["Ga", 0.5019, 0.5011, 0.5961], ["Ga", 0.6677, 0.8327, 0.5987], ["Ga", 0.5079, 0.0037, 0.5971], ["Ga", 0.6692, 0.3362, 0.5956], ["Ga", 0.8399, 0.6723, 0.5975], ["Ga", 0.8335, 0.1681, 0.5981], ["N", 0.1696, 0.6676, 0.5833], ["N", 0.3397, 0.0033, 0.584], ["N", 0.1711, 0.168, 0.5836], ["N", 0.3355, 0.4994, 0.583], ["N", 0.5031, 0.833, 0.5837], ["N", 0.5045, 0.3373, 0.5829], ["N", 0.6715, 0.6694, 0.5843], ["N", 0.8356, 0.0007, 0.5858], ["N", 0.6697, 0.1697, 0.583], ["N", 0.8374, 0.5041, 0.5837], ["N", 0.0068, 0.836, 0.5835], ["N", 0.0002, 0.3323, 0.5839], ["Ga", 0.167, 0.667, 0.5419], ["Ga", 0.3341, 0.0002, 0.5423], ["Ga", 0.1669, 0.1669, 0.5423], ["Ga", 0.3331, 0.4996, 0.5419], ["Ga", 0.5005, 0.8331, 0.5422], ["Ga", 0.5003, 0.3337, 0.5415], ["Ga", 0.6677, 0.6675, 0.5423], ["Ga", 0.8338, 0.0001, 0.543], ["Ga", 0.667, 0.1667, 0.5418], ["Ga", 0.8343, 0.5011, 0.5421], ["Ga", 0.0012, 0.834, 0.5423], ["Ga", 1.0, 0.333, 0.5424], ["N", 0.0, 0.5, 0.5284], ["N", 0.1667, 0.8333, 0.5284], ["N", 0.0, 0.0, 0.5284], ["N", 0.1667, 0.3333, 0.5284], ["N", 0.3333, 0.6667, 0.5284], ["N", 0.3333, 0.1667, 0.5284], ["N", 0.5, 0.5, 0.5284], ["N", 0.6667, 0.8333, 0.5284], ["N", 0.5, 0.0, 0.5284], ["N", 0.6667, 0.3333, 0.5284], ["N", 0.8333, 0.6667, 0.5284], ["N", 0.8333, 0.1667, 0.5284], ["Ga", 0.0, 0.5, 0.4867], ["Ga", 0.1667, 0.8333, 0.4867], ["Ga", 0.0, 0.0, 0.4867], ["Ga", 0.1667, 0.3333, 0.4867], ["Ga", 0.3333, 0.6667, 0.4867], ["Ga", 0.3333, 0.1667, 0.4867], ["Ga", 0.5, 0.5, 0.4867], ["Ga", 0.6667, 0.8333, 0.4867], ["Ga", 0.5, 0.0, 0.4867], ["Ga", 0.6667, 0.3333, 0.4867], ["Ga", 0.8333, 0.6667, 0.4867], ["Ga", 0.8333, 0.1667, 0.4867], ["N", 0.1667, 0.6667, 0.4731], ["N", 0.3333, 1.0, 0.4731], ["N", 0.1667, 0.1667, 0.4731], ["N", 0.3333, 0.5, 0.4731], ["N", 0.5, 0.8333, 0.4731], ["N", 0.5, 0.3333, 0.4731], ["N", 0.6667, 0.6667, 0.4731], ["N", 0.8333, 1.0, 0.4731], ["N", 0.6667, 0.1667, 0.4731], ["N", 0.8333, 0.5, 0.4731], ["N", 0.0, 0.8333, 0.4731], ["N", 1.0, 0.3333, 0.4731], ["Ga", 0.1667, 0.6667, 0.4314], ["Ga", 0.3333, 1.0, 0.4314], ["Ga", 0.1667, 0.1667, 0.4314], ["Ga", 0.3333, 0.5, 0.4314], ["Ga", 0.5, 0.8333, 0.4314], ["Ga", 0.5, 0.3333, 0.4314], ["Ga", 0.6667, 0.6667, 0.4314], ["Ga", 0.8333, 1.0, 0.4314], ["Ga", 0.6667, 0.1667, 0.4314], ["Ga", 0.8333, 0.5, 0.4314], ["Ga", 0.0, 0.8333, 0.4314], ["Ga", 1.0, 0.3333, 0.4314], ["N", 0.0, 0.5, 0.4178], ["N", 0.1667, 0.8333, 0.4178], ["N", 0.0, 0.0, 0.4178], ["N", 0.1667, 0.3333, 0.4178], ["N", 0.3333, 0.6667, 0.4178], ["N", 0.3333, 0.1667, 0.4178], ["N", 0.5, 0.5, 0.4178], ["N", 0.6667, 0.8333, 0.4178], ["N", 0.5, 0.0, 0.4178], ["N", 0.6667, 0.3333, 0.4178], ["N", 0.8333, 0.6667, 0.4178], ["N", 0.8333, 0.1667, 0.4178], ["Ga", 0.0, 0.5, 0.3761], ["Ga", 0.1667, 0.8333, 0.3761], ["Ga", 0.0, 0.0, 0.3761], ["Ga", 0.1667, 0.3333, 0.3761], ["Ga", 0.3333, 0.6667, 0.3761], ["Ga", 0.3333, 0.1667, 0.3761], ["Ga", 0.5, 0.5, 0.3761], ["Ga", 0.6667, 0.8333, 0.3761], ["Ga", 0.5, 0.0, 0.3761], ["Ga", 0.6667, 0.3333, 0.3761], ["Ga", 0.8333, 0.6667, 0.3761], ["Ga", 0.8333, 0.1667, 0.3761], ["N", 0.1667, 0.6667, 0.3625], ["N", 0.3333, 1.0, 0.3625], ["N", 0.1667, 0.1667, 0.3625], ["N", 0.3333, 0.5, 0.3625], ["N", 0.5, 0.8333, 0.3625], ["N", 0.5, 0.3333, 0.3625], ["N", 0.6667, 0.6667, 0.3625], ["N", 0.8333, 1.0, 0.3625], ["N", 0.6667, 0.1667, 0.3625], ["N", 0.8333, 0.5, 0.3625], ["N", 0.0, 0.8333, 0.3625], ["N", 1.0, 0.3333, 0.3625], ["H", 0.3333, 1.0, 0.3408], ["H", 0.1667, 0.1667, 0.3408], ["H", 0.3333, 0.5, 0.3408], ["H", 0.5, 0.8333, 0.3408], ["H", 0.6667, 0.6667, 0.3408], ["H", 0.6667, 0.1667, 0.3408], ["H", 0.8333, 0.5, 0.3408], ["H", 0.0, 0.8333, 0.3408], ["H", 1.0, 0.3333, 0.3408], ["Ga", 0.9979, 0.4956, 0.0017], ["Ga", 0.1607, 0.8291, 0.0], ["Ga", 0.9975, 0.9987, 0.0006], ["Ga", 0.1569, 0.3274, 0.9994], ["Ga", 0.3354, 0.6661, 0.9966], ["Ga", 0.3283, 0.1682, 0.9991], ["Ga", 0.5005, 0.5004, 0.0001], ["Ga", 0.6661, 0.8359, 0.0033], ["Ga", 0.4898, 0.9966, 0.997], ["Ga", 0.6606, 0.3306, 0.0004], ["Ga", 0.8321, 0.6662, 0.0007], ["Ga", 0.8283, 0.1654, 0.0008], ["N", 0.1683, 0.6652, 0.0131], ["N", 0.3275, 0.9997, 0.0121], ["N", 0.1636, 0.1654, 0.0138], ["N", 0.3287, 0.4972, 0.012], ["N", 0.4951, 0.8339, 0.0126], ["N", 0.4955, 0.3314, 0.0139], ["N", 0.666, 0.6671, 0.0147], ["N", 0.8338, 0.0016, 0.0149], ["N", 0.6569, 0.1616, 0.0132], ["N", 0.8297, 0.4972, 0.0132], ["N", 0.9977, 0.8325, 0.0141], ["N", 0.9953, 0.3298, 0.015], ["Ga", 0.1679, 0.6667, 0.0548], ["Ga", 0.3331, 0.0005, 0.0544], ["Ga", 0.1666, 0.1668, 0.0551], ["Ga", 0.3323, 0.4999, 0.0542], ["Ga", 0.4981, 0.8335, 0.0547], ["Ga", 0.4991, 0.3329, 0.0552], ["Ga", 0.6667, 0.6663, 0.0557], ["Ga", 0.8343, 0.0009, 0.0558], ["Ga", 0.6648, 0.1654, 0.0548], ["Ga", 0.8327, 0.4995, 0.0552], ["Ga", 0.9999, 0.8335, 0.0554], ["Ga", 0.9997, 0.3326, 0.0557], ["N", 0.0, 0.5, 0.0689], ["N", 0.1667, 0.8333, 0.0689], ["N", 0.0, 0.0, 0.0689], ["N", 0.1667, 0.3333, 0.0689], ["N", 0.3333, 0.6667, 0.0689], ["N", 0.3333, 0.1667, 0.0689], ["N", 0.5, 0.5, 0.0689], ["N", 0.6667, 0.8333, 0.0689], ["N", 0.5, 0.0, 0.0689], ["N", 0.6667, 0.3333, 0.0689], ["N", 0.8333, 0.6667, 0.0689], ["N", 0.8333, 0.1667, 0.0689], ["Ga", 0.0, 0.5, 0.1106], ["Ga", 0.1667, 0.8333, 0.1106], ["Ga", 0.0, 0.0, 0.1106], ["Ga", 0.1667, 0.3333, 0.1106], ["Ga", 0.3333, 0.6667, 0.1106], ["Ga", 0.3333, 0.1667, 0.1106], ["Ga", 0.5, 0.5, 0.1106], ["Ga", 0.6667, 0.8333, 0.1106], ["Ga", 0.5, 0.0, 0.1106], ["Ga", 0.6667, 0.3333, 0.1106], ["Ga", 0.8333, 0.6667, 0.1106], ["Ga", 0.8333, 0.1667, 0.1106], ["N", 0.1667, 0.6667, 0.1242], ["N", 0.3333, 1.0, 0.1242], ["N", 0.1667, 0.1667, 0.1242], ["N", 0.3333, 0.5, 0.1242], ["N", 0.5, 0.8333, 0.1242], ["N", 0.5, 0.3333, 0.1242], ["N", 0.6667, 0.6667, 0.1242], ["N", 0.8333, 1.0, 0.1242], ["N", 0.6667, 0.1667, 0.1242], ["N", 0.8333, 0.5, 0.1242], ["N", 0.0, 0.8333, 0.1242], ["N", 1.0, 0.3333, 0.1242], ["Ga", 0.1667, 0.6667, 0.1659], ["Ga", 0.3333, 1.0, 0.1659], ["Ga", 0.1667, 0.1667, 0.1659], ["Ga", 0.3333, 0.5, 0.1659], ["Ga", 0.5, 0.8333, 0.1659], ["Ga", 0.5, 0.3333, 0.1659], ["Ga", 0.6667, 0.6667, 0.1659], ["Ga", 0.8333, 1.0, 0.1659], ["Ga", 0.6667, 0.1667, 0.1659], ["Ga", 0.8333, 0.5, 0.1659], ["Ga", 0.0, 0.8333, 0.1659], ["Ga", 1.0, 0.3333, 0.1659], ["N", 0.0, 0.5, 0.1795], ["N", 0.1667, 0.8333, 0.1795], ["N", 0.0, 0.0, 0.1795], ["N", 0.1667, 0.3333, 0.1795], ["N", 0.3333, 0.6667, 0.1795], ["N", 0.3333, 0.1667, 0.1795], ["N", 0.5, 0.5, 0.1795], ["N", 0.6667, 0.8333, 0.1795], ["N", 0.5, 0.0, 0.1795], ["N", 0.6667, 0.3333, 0.1795], ["N", 0.8333, 0.6667, 0.1795], ["N", 0.8333, 0.1667, 0.1795], ["Ga", 0.0, 0.5, 0.2212], ["Ga", 0.1667, 0.8333, 0.2212], ["Ga", 0.0, 0.0, 0.2212], ["Ga", 0.1667, 0.3333, 0.2212], ["Ga", 0.3333, 0.6667, 0.2212], ["Ga", 0.3333, 0.1667, 0.2212], ["Ga", 0.5, 0.5, 0.2212], ["Ga", 0.6667, 0.8333, 0.2212], ["Ga", 0.5, 0.0, 0.2212], ["Ga", 0.6667, 0.3333, 0.2212], ["Ga", 0.8333, 0.6667, 0.2212], ["Ga", 0.8333, 0.1667, 0.2212], ["N", 0.1667, 0.6667, 0.2348], ["N", 0.3333, 1.0, 0.2348], ["N", 0.1667, 0.1667, 0.2348], ["N", 0.3333, 0.5, 0.2348], ["N", 0.5, 0.8333, 0.2348], ["N", 0.5, 0.3333, 0.2348], ["N", 0.6667, 0.6667, 0.2348], ["N", 0.8333, 1.0, 0.2348], ["N", 0.6667, 0.1667, 0.2348], ["N", 0.8333, 0.5, 0.2348], ["N", 0.0, 0.8333, 0.2348], ["N", 1.0, 0.3333, 0.2348], ["H", 0.3333, 1.0, 0.2565], ["H", 0.1667, 0.1667, 0.2565], ["H", 0.3333, 0.5, 0.2565], ["H", 0.5, 0.8333, 0.2565], ["H", 0.6667, 0.6667, 0.2565], ["H", 0.6667, 0.1667, 0.2565], ["H", 0.8333, 0.5, 0.2565], ["H", 0.0, 0.8333, 0.2565], ["H", 1.0, 0.3333, 0.2565], ["O", 0.0626, 0.657, 0.9164], ["Hf", 0.6994, 0.6878, 0.8846], ["O", 0.7428, 0.6803, 0.7229], ["O", 0.6798, 0.845, 0.9641], ["O", 0.5052, 0.503, 0.636], ["O", 0.9936, 0.9972, 0.9607], ["O", 0.3084, 0.3653, 0.9212], ["O", 0.8339, 0.6781, 0.9614], ["Hf", 0.9321, 0.0413, 0.7122], ["O", 0.4655, 0.5878, 0.6889], ["O", 0.0146, 0.4835, 0.9628], ["N", 0.0025, 0.5017, 0.6385], ["Ga", 0.3573, 0.8357, 0.6508], ["N", 0.3255, 0.9222, 0.7233], ["Hf", 0.815, 0.7494, 0.6752], ["O", 0.0753, 0.918, 0.8495], ["O", 0.6464, 0.0589, 0.7139], ["Ga", 0.4105, 0.5086, 0.8434], ["O", 0.6577, 0.9924, 0.9159], ["Hf", 0.7653, 0.2529, 0.8333], ["Ga", 0.4949, 0.3637, 0.7493], ["Hf", 0.6803, 0.0026, 0.668], ["O", 0.5243, 0.4088, 0.7885], ["Hf", 0.2731, 0.9566, 0.7645], ["N", 0.3236, 0.8072, 0.8349], ["Hf", 0.4902, 0.3374, 0.9359], ["N", 0.3391, 0.6694, 0.9539], ["Ga", 0.972, 0.3179, 0.9417], ["Ga", 0.0208, 0.6743, 0.6525], ["Ga", 0.5547, 0.6478, 0.7229], ["O", 0.8766, 0.155, 0.6871], ["Ga", 0.3405, 0.9838, 0.9229], ["Ga", 0.7022, 0.8736, 0.7716], ["O", 0.1635, 0.4606, 0.6911], ["O", 0.8973, 0.2133, 0.8547], ["Ga", 0.9905, 0.3264, 0.706], ["O", 0.6552, 0.8156, 0.6395], ["O", 0.8628, 0.3679, 0.8003], ["O", 0.1153, 0.8044, 0.7954], ["O", 0.6293, 0.0611, 0.8594], ["O", 0.5205, 0.9855, 0.6361], ["Ga", 0.1652, 0.4884, 0.6511], ["O", 0.6935, 0.5284, 0.6798], ["N", 0.1643, 0.9772, 0.9164], ["O", 0.2264, 0.0241, 0.6867], ["O", 0.1017, 0.2368, 0.7192], ["N", 0.9771, 0.6853, 0.6913], ["Ga", 0.4765, 0.892, 0.7205], ["O", 0.6107, 0.5954, 0.8448], ["O", 0.7531, 0.3776, 0.8635], ["Ga", 0.1277, 0.8553, 0.7071], ["N", 0.5257, 0.5157, 0.9603], ["O", 0.318, 0.1903, 0.9591], ["Ga", 0.607, 0.5991, 0.8047], ["Ga", 0.8255, 0.9992, 0.945], ["O", 0.7567, 0.8722, 0.8667], ["O", 0.8541, 0.641, 0.8954], ["Hf", 0.9289, 0.4979, 0.8901], ["O", 0.167, 0.3396, 0.6364], ["O", 0.0758, 0.4182, 0.909], ["O", 0.4759, 0.8513, 0.6816], ["Ga", 0.4873, 0.6522, 0.6525], ["O", 0.5502, 0.2078, 0.6868], ["Ga", 0.9428, 0.4472, 0.7673], ["O", 0.0902, 0.9019, 0.745], ["Ga", 0.4414, 0.9594, 0.8657], ["N", 0.2984, 0.5309, 0.8678], ["O", 0.1172, 0.2911, 0.9608], ["O", 0.7974, 0.1711, 0.6374], ["O", 0.3898, 0.1694, 0.7468], ["O", 0.468, 0.9966, 0.9562], ["O", 0.3575, 0.1834, 0.6363], ["Ga", 0.8171, 0.5293, 0.7102], ["O", 0.8634, 0.9539, 0.7498], ["O", 0.3033, 0.0768, 0.8006], ["Hf", 0.9832, 0.7821, 0.9295], ["Ga", 0.2495, 0.6714, 0.8683], ["Hf", 0.655, 0.1652, 0.9361], ["Ga", 0.4364, 0.2528, 0.812], ["Ga", 0.1975, 0.6971, 0.8005], ["O", 0.5713, 0.4413, 0.8975], ["N", 0.3598, 0.8386, 0.8977], ["O", 0.1537, 0.5393, 0.7779], ["O", 0.0281, 0.9998, 0.6371], ["O", 0.6428, 0.9504, 0.7982], ["N", 0.4346, 0.6166, 0.8056], ["Hf", 0.1417, 0.1551, 0.9327], ["Ga", 0.469, 0.817, 0.8082], ["O", 0.824, 0.8272, 0.9197], ["O", 0.6622, 0.3815, 0.733], ["O", 0.6721, 0.3458, 0.6354], ["N", 0.8162, 0.1592, 0.9611], ["O", 0.8698, 0.6959, 0.637], ["Hf", 0.5231, 0.3571, 0.662], ["Ga", 0.1927, 0.373, 0.8888], ["O", 0.3838, 0.3066, 0.6947], ["O", 0.4012, 0.3303, 0.844], ["O", 0.57, 0.2255, 0.8278], ["O", 0.8388, 0.3748, 0.6902], ["Ga", 0.1604, 0.6453, 0.9465], ["N", 0.5454, 0.6778, 0.9134], ["Ga", 0.8278, 0.3457, 0.6506], ["O", 0.3554, 0.8313, 0.7781], ["Ga", 0.3851, 0.1205, 0.7076], ["O", 0.8139, 0.3153, 0.9147], ["O", 0.9411, 0.1137, 0.9152], ["O", 0.9141, 0.5879, 0.7509], ["Ga", 0.6938, 0.2434, 0.7155], ["O", 0.8912, 0.3174, 0.7387], ["O", 0.0631, 0.5802, 0.8591], ["Ga", 0.3284, 0.5381, 0.7725], ["Ga", 0.1936, 0.0217, 0.649], ["Hf", 0.797, 0.052, 0.8806], ["O", 0.1596, 0.1896, 0.8865], ["Hf", 0.5382, 0.2856, 0.8709], ["Ga", 0.677, 0.692, 0.9463], ["O", 0.6294, 0.3094, 0.9608], ["N", 0.7452, 0.7343, 0.784], ["O", 0.7449, 0.8852, 0.6892], ["O", 0.9777, 0.9107, 0.6951], ["Ga", 0.2816, 0.3884, 0.7071], ["Ga", 0.3939, 0.5434, 0.9377], ["Ga", 0.1744, 0.0342, 0.8777], ["Hf", 0.8858, 0.7567, 0.7554], ["N", 0.1914, 0.8419, 0.6396], ["Ga", 0.4887, 0.812, 0.9213], ["O", 0.3524, 0.0671, 0.8606], ["N", 0.3298, 0.6574, 0.6379], ["Ga", 0.2118, 0.9275, 0.8278], ["N", 0.4925, 0.172, 0.9101], ["O", 0.1376, 0.7957, 0.9613], ["O", 0.548, 0.7924, 0.742], ["N", 0.3989, 0.4763, 0.7418]]}, "definitions": "The barrier for holes is the channel's valence edge less the insulator's, and that for electrons is the insulator's conduction edge less the channel's. By our own rule, the glass's valence edge passes over one filled level for every 20 anions, which in oxides usually puts it 0.2 to 0.7 eV under the highest, and with nitrogen can put it further. Its conduction edge passes over up to as many empty levels that are spread over fewer than ten atoms.", "run_times": ["r²SCAN and HSE06 on the channel's crystal (4 atoms): 11 s on 16 vCPUs (Intel Xeon).", "melt, quench and vibrations of the glass with PET-MAD, 6 runs (115 atoms): 919 to 2,031 s each on 4 vCPUs (AMD EPYC, Intel Xeon).", "r²SCAN relaxation of the glass in the DFT code, 6 runs (115 atoms): 330 to 796 s each on 16 vCPUs (Intel Xeon).", "levels of the glass in the DFT code, once with HSE06 and twice with dielectric-dependent PBE0, 6 runs (115 atoms): 589 to 948 s each on 16 vCPUs (Intel Xeon).", "melt and quench of the insulator on the channel with PET-MAD, 10 runs (301 atoms): 1,231 to 2,508 s each on 16 vCPUs (AMD EPYC).", "r²SCAN relaxation of the stack in the DFT code, 10 runs (391 atoms): 452 to 1,225 s each on 16 vCPUs (AMD EPYC, Intel Xeon)."]}